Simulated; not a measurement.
{"formula": "CaGeS2", "space_group": "Pmn2_1", "property": "band gap", "method": {"name": "HSE06, without phonons or spin–orbit coupling, but for the values that name the coupling", "program": "dft", "known_error": "In our tests on 150 semiconductors to which it gave 1 to 4 eV, HSE06 missed the measured gap by 0.3 eV on average, and was up to about 1 eV too narrow in ionic ones."}, "notes": ["HSE06's band edges were sought on its k-mesh, at points where the ground state's bands lie at or near their edges, and where its own levels pointed to a narrower gap. So a place that symmetry doesn't fix is usually taken from those bands, and is only rough.", "Coordinates of k are in the reciprocal axes of the conventional cell."], "values": {"band_gap_eV": 1.58, "gap_type": "direct", "valence_top_at": "near k = (0, 0.46, 0.45)", "conduction_bottom_at": "near k = (0, 0.46, 0.45)", "least_direct_gap_eV": 1.58, "band_gap_with_spin_orbit_eV": 1.55}, "structure": {"cell": {"a": 3.887, "b": 11.238, "c": 4.052}, "sites": [["Ca", "2a", 0, 0.1291, 0], ["Ge", "2a", 0, 0.6233, 0.017], ["S", "2a", 0, 0.3813, 0.91], ["S", "2a", 0, 0.873, 0.0028]], "relaxed_in": "r²SCAN", "starting_structure": "a calculated one from the Open Quantum Materials Database"}, "ground_state": {"method": "r²SCAN", "program": "dft", "energy_above_hull_meV_per_atom": 121, "band_gap_eV": 1.3, "magnetic_order": "none"}, "notes_on_the_results": {"notes": ["The conduction bands are as low at a point near k = (0.01, 0.25, 0.45), to within 0.01 eV.", "The gap with spin–orbit coupling is HSE06's, less the 0.03 eV that the coupling takes from the gap in r²SCAN on this structure."]}, "run_times": {"this_property": ["HSE06 single point with band energies (8 atoms, 96 k-points, bands at 5 k-points): 29 s on 16 vCPUs (AMD EPYC).", "r²SCAN+SOC single point with band energies (8 atoms, 50 k-points, with a search for the band edges over many further k-points): 23 s on 16 vCPUs (AMD EPYC).", "Together these used 14 vCPU-minutes.", "Of these, the runs added for a study of the band edges with spin–orbit coupling (methods run: r²SCAN+SOC) used 6.1 vCPU-minutes.", "A calculation may also rest on runs that weren't added for it."]}}